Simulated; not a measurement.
{"formula": "GdRh2Si2", "space_group": "I4/mmm", "property": "sound speeds, the Debye temperature, and rough estimates of the thermal conductivity", "method": {"name": "Christoffel's equation for sound, starting from the crystal as relaxed in r²SCAN+rVV10", "program": "dft", "run_in": "r²SCAN+rVV10", "by_quantity": ["Debye temperature, longitudinal speed of sound, transverse speed of sound: r²SCAN+rVV10, from the elastic constants"], "in_general": "The elastic constants, from strained cells in the ground state's own method, give the speeds and the Debye temperature. Cahill's model gives the conductivity of a glass, and Slack's formula a rough one for the crystal, with no scattering calculated and the anharmonicity guessed from Poisson's ratio. In our test on 51 measured crystals, with r²SCAN's elastic constants, Slack's was typically off by a factor of 2.6, either way. The ground state's own program gives the stresses. Our own scripts fit the elastic constants to them, and apply the published formulas."}, "structure": {"cell": {"a": 4.037, "c": 9.993}, "sites": [["Gd", "2a", 0, 0, 0], ["Rh", "4d", 0, 0.5, 0.25], ["Si", "4e", 0, 0, 0.3769]], "relaxed_in": "r²SCAN+rVV10", "starting_structure": "a calculated one from the Materials Project"}, "values": {"longitudinal_sound_speed_of_a_polycrystal_in_km/s": 5.96, "shear_sound_speed_of_a_polycrystal_in_km/s": 3.46, "Debye_mean_of_the_sound_speeds_in_km/s": 3.83, "highest_sound_speed_in_any_direction_in_km/s": 6.36, "lowest_sound_speed_in_any_direction_in_km/s": 3.06, "acoustic_impedance_of_a_polycrystal_in_MRayl": 51.0, "Debye_temperature_from_the_elastic_constants_in_K": 450, "least_lattice_thermal_conductivity_at_300_K_by_Cahill's_model_in_W/(m_K)": 0.97, "lattice_thermal_conductivity_at_300_K_by_Slack's_formula_in_W/(m_K)": null}, "notes_on_the_results": {"notes": ["Sound, from the elastic constants by the DFT code's r²SCAN+rVV10: in a polycrystal 5.96 km/s lengthwise and 3.46 in shear, from a bulk modulus of 167 GPa, a shear modulus of 103 GPa and a density of 8.55 g/cm³. Its acoustic impedance is 51.0 MRayl.", "The three waves' speeds in km/s are 5.80, 4.03 and 3.51 along a; 5.65, 3.51 and 3.51 along c. Over all directions they range from 3.06 to 6.36.", "Debye temperature: 450 K, from a mean speed of 3.83 km/s, which is over the single crystal's directions and weights the slowest waves most.", "Cahill's model gives 0.97 W/(m K) at 300 K for the conductivity that its lattice would have as a glass, which is roughly the least that it could have.", "In r²SCAN+rVV10 it is a metal, whose electrons carry and scatter heat, so Slack's estimate is left out."]}, "run_times": {"this_calculation": ["r²SCAN+rVV10 relaxation in a fixed cell for the elastic constants, 5 runs (10 atoms, 2,023 k-points, spin-polarised): from 1.9 min (3 steps) to 7.2 min (4 steps) on 16 vCPUs, summing to 20 min."]}}